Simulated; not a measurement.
{"series": "Ca on C's site in diamond, at each charge, as a scatterer of heat", "what_changes": "the charge", "about": "These values are gathered from the members' own records, and the series may have further members that aren't given here. A pair of members is compared in the methods that have both. The methods disagree on it if two put it in opposite orders, each by more than any stated margin, and it's otherwise too close to tell if one is within that margin. Signs are counted likewise. A percentage is null where the mean size is within the margin. Agreement between methods doesn't show that they're right.", "quantities": [{"quantity": "the thermal resistivity that 1e20 defects per cm³ add at 300 K, in m K/kW", "methods_and_checks": ["Each value is from VASP's force constants in that method, our T-matrix for one defect, and phono3py's Boltzmann equation, with our own sum over the three lowest branches. HSE06 and PBEsol take part of their force constants from r²SCAN, so the three aren't independent. Scattering by free carriers is left out, and for dopants that give them the measured added resistivity is typically four times r²SCAN's. For other impurities r²SCAN's is typically off by a factor of 1.6, either way. Both missed our pass mark of 1.5. Defects nearly always lower the conductivity, so the tally of signs says little here."], "members": [{"member": "a charge of +2", "note": "It's rough in r²SCAN and HSE06, for a reason that its own record gives.", "r²SCAN": 1.81, "HSE06": 1.69}, {"member": "a charge of 0", "note": "It's rough in every method, for a reason that its own record gives.", "r²SCAN": 1.71, "HSE06": 1.52, "PBEsol": 1.73}, {"member": "a charge of −1", "note": "It's rough in PBEsol, for a reason that its own record gives.", "r²SCAN": 1.86, "HSE06": 1.69, "PBEsol": 1.85}, {"member": "a charge of −2", "r²SCAN": 1.81, "HSE06": 1.65, "PBEsol": 1.77}], "agreement": {"all methods": {"on_each_member's_sign": {"agree": 4, "disagree": 0}, "on_each_pair's_order": {"agree": 4, "disagree": 0, "too_close_to_tell": 2}}, "HSE06 against r²SCAN": {"on_each_member's_sign": {"agree": 4, "disagree": 0}, "on_each_pair's_order": {"agree": 4, "disagree": 0, "too_close_to_tell": 2}, "mean_difference": -0.16, "mean_absolute_difference_as_percent_of_the_mean_size": 8.9, "mean_absolute_difference_in_changes_between_members_as_percent_of_their_mean_size": 48.9}, "PBEsol against r²SCAN": {"on_each_member's_sign": {"agree": 3, "disagree": 0}, "on_each_pair's_order": {"agree": 3, "disagree": 0}, "mean_difference": -0.01, "mean_absolute_difference_as_percent_of_the_mean_size": 1.3, "mean_absolute_difference_in_changes_between_members_as_percent_of_their_mean_size": 40.0}}}, {"quantity": "the fall in the conductivity, as a mean over directions, at 300 K with 1e20 defects per cm³, in per cent", "methods_and_checks": ["Each value is from VASP's force constants in that method, our T-matrix for one defect, and phono3py's Boltzmann equation, with our own sum over the three lowest branches. HSE06 and PBEsol take part of their force constants from r²SCAN, so the three aren't independent. Scattering by free carriers is left out, and for dopants that give them the measured added resistivity is typically four times r²SCAN's. For other impurities r²SCAN's is typically off by a factor of 1.6, either way. Both missed our pass mark of 1.5. Defects nearly always lower the conductivity, so the tally of signs says little here."], "members": [{"member": "a charge of +2", "note": "It's rough in r²SCAN and HSE06, for a reason that its own record gives.", "r²SCAN": 80.3, "HSE06": 81.0}, {"member": "a charge of 0", "note": "It's rough in every method, for a reason that its own record gives.", "r²SCAN": 79.4, "HSE06": 79.2, "PBEsol": 79.4}, {"member": "a charge of −1", "note": "It's rough in PBEsol, for a reason that its own record gives.", "r²SCAN": 80.7, "HSE06": 80.9, "PBEsol": 80.4}, {"member": "a charge of −2", "r²SCAN": 80.3, "HSE06": 80.6, "PBEsol": 79.7}], "agreement": {"margin": 1.0, "all methods": {"on_each_member's_sign": {"agree": 4, "disagree": 0}, "on_each_pair's_order": {"agree": 0, "disagree": 0, "too_close_to_tell": 6}}, "HSE06 against r²SCAN": {"on_each_member's_sign": {"agree": 4, "disagree": 0}, "on_each_pair's_order": {"agree": 1, "disagree": 0, "too_close_to_tell": 5}, "mean_difference": 0.25, "mean_absolute_difference_as_percent_of_the_mean_size": 0.4, "mean_absolute_difference_in_changes_between_members_as_percent_of_their_mean_size": null}, "PBEsol against r²SCAN": {"on_each_member's_sign": {"agree": 3, "disagree": 0}, "on_each_pair's_order": {"agree": 0, "disagree": 0, "too_close_to_tell": 3}, "mean_difference": -0.3, "mean_absolute_difference_as_percent_of_the_mean_size": 0.4, "mean_absolute_difference_in_changes_between_members_as_percent_of_their_mean_size": null}}}, {"quantity": "the guest's mean stiffness against being moved alone, as a change in per cent from that of the atom that it replaces", "methods_and_checks": ["Each value is from VASP's force constants in that method, our T-matrix for one defect, and phono3py's Boltzmann equation, with our own sum over the three lowest branches. HSE06 and PBEsol take part of their force constants from r²SCAN, so the three aren't independent. Scattering by free carriers is left out, and for dopants that give them the measured added resistivity is typically four times r²SCAN's. For other impurities r²SCAN's is typically off by a factor of 1.6, either way. Both missed our pass mark of 1.5."], "members": [{"member": "a charge of +2", "note": "It's rough in r²SCAN and HSE06, for a reason that its own record gives.", "r²SCAN": -54.0, "HSE06": -56.0}, {"member": "a charge of 0", "note": "It's rough in every method, for a reason that its own record gives.", "r²SCAN": -20.0, "HSE06": -19.0, "PBEsol": -23.0}, {"member": "a charge of −1", "note": "It's rough in PBEsol, for a reason that its own record gives.", "r²SCAN": -33.0, "HSE06": -34.0, "PBEsol": -34.0}, {"member": "a charge of −2", "r²SCAN": -37.0, "HSE06": -39.0, "PBEsol": -38.0}], "agreement": {"margin": 2.0, "all methods": {"on_each_member's_sign": {"agree": 4, "disagree": 0}, "on_each_pair's_order": {"agree": 6, "disagree": 0}}, "HSE06 against r²SCAN": {"on_each_member's_sign": {"agree": 4, "disagree": 0}, "on_each_pair's_order": {"agree": 6, "disagree": 0}, "mean_difference": -1.0, "mean_absolute_difference_as_percent_of_the_mean_size": 4.2, "mean_absolute_difference_in_changes_between_members_as_percent_of_their_mean_size": 9.4}, "PBEsol against r²SCAN": {"on_each_member's_sign": {"agree": 3, "disagree": 0}, "on_each_pair's_order": {"agree": 3, "disagree": 0}, "mean_difference": -1.67, "mean_absolute_difference_as_percent_of_the_mean_size": 5.6, "mean_absolute_difference_in_changes_between_members_as_percent_of_their_mean_size": 11.8}}}]}